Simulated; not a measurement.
{"formula": "Cs3ICl2", "space_group": "P-3m1", "property": "band gap", "method": {"name": "HSE06, without phonons or spin–orbit coupling, but for the values that name the coupling", "program": "dft"}, "notes": ["The change that spin–orbit coupling makes to the gap is from HSE06 made self-consistent with it."], "structure": {"cell": {"a": 5.068, "c": 12.377}, "sites": [["Cs", "1a", 0, 0, 0], ["Cs", "2d", "1/3", "2/3", 0.3056], ["I", "1b", 0, 0, 0.5], ["Cl", "2d", "1/3", "2/3", 0.8474]], "relaxed_in": "r²SCAN+rVV10", "starting_structure": "a calculated one from the Open Quantum Materials Database"}, "values": {"band_gap_eV": 4.99, "gap_type": "direct", "valence_top_at": "Γ", "conduction_bottom_at": "Γ", "least_direct_gap_eV": 4.99, "band_gap_with_spin_orbit_eV": 4.66, "least_direct_gap_with_spin_orbit_eV": 4.66}, "ground_state": {"method": "r²SCAN+rVV10", "program": "dft", "energy_above_hull_meV_per_atom": 48, "band_gap_eV": 4.39, "band_gap_with_spin_orbit_eV": 4.09, "magnetic_order": "none"}, "notes_on_the_results": {"on_the_method": {"known_error": "In our tests on ten ionic halides to which it gave 4 to 6 eV, HSE06 was 1.1 to 2.6 eV narrower than the measured band gap."}}, "run_times": {"this_property": ["HSE06 single point with band energies (6 atoms, 36 k-points, bands at 3 k-points): 11 s on 16 vCPUs (Intel Xeon).", "HSE06 single point (6 atoms, 36 k-points): 8 s on 16 vCPUs (Intel Xeon).", "HSE06+SOC single point (6 atoms, 36 k-points): 34 s on 16 vCPUs (Intel Xeon).", "Together these used 14 vCPU-minutes."]}}